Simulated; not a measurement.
{"formula": "TiNiSi", "space_group": "F-43m", "property": "refractive index and optical absorption", "method": {"name": "r²SCAN by independent particles, moved to HSE06's gap, without excitons, local fields, phonons or spin–orbit coupling", "program": "dft", "known_error": "In our tests on 54 crystals with direct gaps over 1.2 eV, it missed the refractive index measured below the gap by 3% on average, while Abbe numbers were about a quarter too high, and absorption near the edge was often only half the measured."}, "notes": ["The onsets share the error of HSE06's gap. In our tests on eight compounds of Cr, Fe, Co or Ni without moments, HSE06's gap was always wider than the measured one, by 0.5 to 2.3 eV, about as much as it lay above plain r²SCAN's.", "The remaining notes are on the crystal's structure and ground state.", "In an intermetallic compound, boride, carbide or silicide of a transition metal, the gap in r²SCAN can be too wide as well as too narrow."], "caution": "Some of these results are doubtful; see the notes after them.", "structure": {"cell": {"a": 5.541}, "sites": [["Ti", "4a", 0, 0, 0], ["Ni", "4c", 0.25, 0.25, 0.25], ["Si", "4b", 0.5, 0.5, 0.5]], "relaxed_in": "r²SCAN", "starting_structure": "a calculated one from the Alexandria database"}, "values": {"refractive_index_at_long_wavelengths": 4.3, "electronic_permittivity": 18.5, "refractive_index_at_589_nm": 6.09, "abbe_number": null, "onset_of_direct_absorption_at_1_per_μm_eV": 1.81, "onset_above_band_gap_eV": 0.78, "onset_of_direct_absorption_at_10_per_μm_eV": 1.92, "direct_absorption_at_589_nm_per_μm": 60, "efficiency_of_an_ideal_solar_cell_0.5_μm_thick_by_direct_absorption_percent": 12.7}, "ground_state": {"method": "r²SCAN", "program": "dft", "energy_above_hull_meV_per_atom": 47, "magnetic_order": "none"}, "notes_on_the_results": {"notes": ["Every transition is moved up by 0.23 eV, which makes the least direct gap 1.81 eV, as in HSE06. The band gap in HSE06 is 1.03 eV, and without phonons nothing is absorbed between the two.", "The transition across r²SCAN's least direct gap, at X, is allowed: its Kane energy 2|p|²/m is 1.04 eV, as a mean over polarisations. That is summed over the 2 transitions within about 0.03 eV of the lowest.", "Up to 9 eV, the mean ε₂, smoothed by 0.1 eV, has peaks of 31 at 2.2 eV, 21 at 5.2 eV and 8.3 at 6.6 eV.", "Light of 589 nm lies above the direct gap, so the index there is the real part of a complex one, which we haven't tested and which can change fast with the wavelength. The index doesn't rise from 656 nm to 486, where it is 6.44 and 5.23, so it has no Abbe number.", "Sunlight (AM1.5G) offers 46.7 mA/cm² above the band gap of 1.03 eV, of which a film 500 nm thick on a mirror, with no reflection at its front, absorbs 19.3 by direct transitions. With only the radiative loss of a perfect absorber with that gap, a film's efficiency would be 12.7%. With so indirect a gap a real film also absorbs with a phonon's help, as silicon does, and could be far more efficient.", "The remaining notes are on the crystal's structure and ground state.", "The crystal lies 47 meV per atom above another structure of this formula, a measured one (COD 2310665) in space group Pnma."]}, "run_times": {"this_property": ["HSE06 single point with band energies (3 atoms, 7×7×7 k-mesh, bands at 4 k-points): 7 s on 16 vCPUs (AMD EPYC).", "r²SCAN single point with independent-particle optics (3 atoms, 9×9×9 k-mesh, 37 bands, k·p interpolation between the k-points): 15 s on 4 vCPUs (AMD EPYC).", "r²SCAN single point with independent-particle optics (3 atoms, 9×9×9 k-mesh, 1 k-point for the optics, 16 empty bands): 5 s on 4 vCPUs (AMD EPYC).", "Together these used 3.2 vCPU-minutes."]}}